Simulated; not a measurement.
{"formula": "TmAgS2", "space_group": "I4_1md", "property": "orbital make-up of the electronic states", "method": {"name": "r²SCAN, with Löwdin's projections of the states", "program": "our DFT code", "known_error": "In our tests on 61 crystals, our DFT code and VASP agreed within 0.05 eV on a centre and 1 point on a share nine times in ten, but another choice of orbitals often changes a share by 10 to 60% of itself, and typically moves a centre by 0.1 eV, or by 0.3 for an early metal's d and 0.7 for a metal's p."}, "notes": ["Our DFT code projects the states on free atoms' orbitals, made orthogonal by Löwdin's method, and our own script averages over energy, so counts and shares are approximate.", "A shell's centre is the mean energy of the middle 80% of its filled states, over all its element's atoms, and its marks are the means around their 10% and 90% points. Its count includes its share of the bonds, so a formally empty shell has one too.", "Energies are from the valence-band top, and states are counted down to −12 eV, or −17 for Tm 5d and S 3p. A shell may have gaps between its marks, so its centre is a mean and needn't be a level. Weight in a distant band can pull a mark far out, and the centre too.", "The shares of the highest filled and the lowest empty state are means over any states that are degenerate with them. Those within 0.3 eV can differ, since a flatter band nearby can outweigh that state.", "The d shell of Tm is wide enough to take in part of the neighbours' states, so its weight in the filled states can be too high.", "The remaining notes are on the crystal's structure and ground state.", "A real form can lie above another if it is made at high pressure or temperature. DFT can also misrank two forms, as r²SCAN puts rutile above anatase, and hcp Co above bcc.", "Tm is calculated as trivalent, with its 4f electrons held in the core, so their moment and levels are left out. Its PAW file is pslibrary's, regenerated with an added f projector that was set by agreement with VASP.", "Tm's empty 4f level may really lie below the conduction band, and narrow the gap.", "r²SCAN puts Cu's and Ag's filled d levels too high, so such a compound's gap is typically 0.6 to 1.1 eV too narrow, and can close."], "caution": "Some of these results are doubtful; see the notes after them.", "structure": {"cell": {"a": 5.354, "c": 11.871}, "sites": [["Ag", "4a", 0, 0, 0], ["Tm", "4a", 0, 0, 0.4624], ["S", "4a", 0, 0, 0.233], ["S", "4a", 0, 0, 0.6876]], "relaxed_in": "r²SCAN", "starting_structure": "a calculated one from the Materials Project"}, "values": {"filled_shells": {"Ag 4d": {"electrons_per_atom": 9.9, "centre_eV": -3.71, "lower_mark_eV": -4.9, "upper_mark_eV": -2.1}, "Tm 5d": {"electrons_per_atom": 1.8, "centre_eV": null, "lower_mark_eV": null, "upper_mark_eV": -2.3}, "S 3p": {"electrons_per_atom": 4.8, "centre_eV": -3.48, "lower_mark_eV": -5.2, "upper_mark_eV": -1.5}}, "shares_within_0.3_eV_of_the_valence_band_top_percent": {"S 3p": 65, "Ag 4d": 29, "Tm 5d": 3, "the rest": 3}, "shares_within_0.3_eV_of_the_conduction_band_bottom_percent": {"Tm 5d": 7, "S 3p": 4, "the rest": 88}, "shares_of_the_highest_filled_state_percent": {"S 3p": 68, "Ag 4d": 28, "Tm 5d": 2, "the rest": 2}, "shares_of_the_lowest_empty_state_percent": {"Tm 5d": 6, "S 3p": 1, "the rest": 93}}, "ground_state": {"method": "r²SCAN", "program": "our DFT code", "energy_above_hull_meV_per_atom": 18, "magnetic_order_without_4f_moments": "none"}, "notes_on_the_results": {"notes": ["Part of Tm 5d lies far down, among the s bands, which pull its lower mark down to −13.1 eV, and can pull its centre too, which comes out at −5.01 eV, so neither is given as a value.", "The rest of the states lies in shells that aren't named, such as most elements' outer s, or in no orbital, as between the atoms. At the conduction-band bottom it is so large that the named shells are a poor description. Most metals' empty p shells aren't projected on, so their neighbours' counts and shares take in part of that weight.", "The remaining notes are on the crystal's structure and ground state.", "The crystal lies 18 meV per atom above another structure of this formula, one built by analogy in space group Pnma."]}, "run_times": {"this_property": ["Our DFT code, r²SCAN single point with density of states (8 atoms, 5×5×5 k-mesh, 12×12×12 k-mesh for the density of states): 15 s on 16 vCPUs (AMD EPYC)."]}}